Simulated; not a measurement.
{"formula": "LiAg3Cl6", "space_group": "Cmmm", "property": "orbital make-up of the electronic states", "method": {"name": "r²SCAN, with Löwdin's projections of the states", "program": "our DFT code", "known_error": "In our tests on 61 crystals, our DFT code and VASP agreed within 0.05 eV on a centre and 1 point on a share nine times in ten, but another choice of orbitals often changes a share by 10 to 60% of itself, and typically moves a centre by 0.1 eV, or by 0.3 for an early metal's d and 0.7 for a metal's p."}, "notes": ["Our DFT code projects the states on free atoms' orbitals, made orthogonal by Löwdin's method, and our own script averages over energy, so counts and shares are approximate.", "A shell's centre is the mean energy of the middle 80% of its filled states, over all its element's atoms, and its marks are the means around their 10% and 90% points. Its count includes its share of the bonds, so a formally empty shell has one too.", "Energies are from the Fermi level, and states are counted down to −12 eV, or −17 for Cl 3p. A shell may have gaps between its marks, so its centre is a mean and needn't be a level. Weight in a distant band can pull a mark far out, and the centre too.", "Densities of states are of both spins, and are converged to about 5%, except beside narrow peaks and in dips. Those at the Fermi level are averaged over about 0.1 eV, so beside a steep edge they take in its tail.", "The rest of the states lies in shells that aren't named, such as most elements' outer s, or in no orbital, as between the atoms. Most metals' empty p shells aren't projected on, so their neighbours' counts and shares take in part of that weight."], "caution": "The crystal's structure or ground state is in some doubt; see the notes after the results.", "structure": {"cell": {"a": 9.329, "b": 13.047, "c": 3.953}, "sites": [["Li", "2a", 0, 0, 0], ["Ag", "2b", 0.5, 0, 0], ["Ag", "4f", 0.25, 0.25, 0.5], ["Cl", "4j", 0, 0.1433, 0.5], ["Cl", "8p", 0.1837, 0.3741, 0]], "relaxed_in": "r²SCAN", "starting_structure": "a calculated one from the Alexandria database"}, "values": {"filled_shells": {"Ag 4d": {"electrons_per_atom": 9.6, "centre_eV": -3.1, "lower_mark_eV": -5.2, "upper_mark_eV": -1.1}, "Cl 3p": {"electrons_per_atom": 5.5, "centre_eV": -2.7, "lower_mark_eV": -4.9, "upper_mark_eV": -0.8}}, "states_at_the_fermi_level_per_eV_per_atom": 0.25, "mean_states_per_eV_per_atom_in_ranges_from_the_fermi_level": {"−1.5 to 0 eV": 0.69, "−0.3 to 0 eV": 0.4, "0 to 0.3 eV": 0.45, "0 to 1.5 eV": 0.13}, "shares_at_the_fermi_level_percent": {"Cl 3p": 61, "Ag 4d": 37, "the rest": 2}, "states_at_the_fermi_level_per_eV_per_atom_of_its_element": {"Ag 4d": 0.31, "Cl 3p": 0.26}}, "ground_state": {"method": "r²SCAN", "program": "our DFT code", "energy_above_hull_meV_per_atom": 71, "magnetic_order": "none"}, "notes_on_the_results": {"notes": ["Within 1.5 eV of the Fermi level the density of states, per eV and atom and averaged over about 0.1 eV, is highest (1.13) at the lower end of that range. Within 1.5 eV of the Fermi level it is lowest (0.000) at the upper end of that range.", "The remaining notes are on the crystal's structure and ground state.", "By the formula's charges, there are holes on its Ag or its anions, which r²SCAN may spread too far. So the real crystal may have moments or a gap, as most other salts with such holes do in our calculations."]}, "run_times": {"this_property": ["Our DFT code, r²SCAN single point with density of states (10 atoms, 225 k-points, 1,377-point k-mesh for the density of states): 12 s on 16 vCPUs (AMD EPYC)."]}}